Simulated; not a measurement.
{"formula": "Cr2FeNi9", "space_group": "P4/mmm", "property": "electric field gradients and quadrupole couplings", "method": {"name": "r²SCAN", "program": "dft", "known_error": "In our tests on 74 crystals, none a known magnet or with a U, 83 quadrupole couplings lay typically 10% from the measured ones, but small ones can be far off, and in four salts with nearly degenerate d orbitals Fe's Mössbauer splittings were mostly 1.6 to 3 times too large."}, "notes": ["The gradients are those of the magnetic state, whose order, uneven filling of the orbitals or slight distortion can give a site a gradient or an asymmetry that the structure's symmetry forbids.", "The remaining notes are on the crystal's structure and ground state.", "r²SCAN puts the magnetic metals Cr, Fe and Co too low in energy beside many of their compounds, so one that has been made can seem unstable, most of all where that element is among its competing phases.", "r²SCAN can give a metal moments that are too large, or that the real one lacks, and can choose the wrong order."], "caution": "Some of these results are doubtful; see the notes after them.", "values": {"sites": null}, "structure": {"cell": {"a": 3.528, "c": 10.594}, "sites": [["Cr", "2g", 0, 0, 0.3341], ["Fe", "1a", 0, 0, 0], ["Ni", "1c", 0.5, 0.5, 0], ["Ni", "2e", 0, 0.5, 0.5], ["Ni", "2h", 0.5, 0.5, 0.3318], ["Ni", "4i", 0, 0.5, 0.1635]], "relaxed_in": "r²SCAN", "starting_structure": "a calculated one from the Alexandria database"}, "ground_state": {"method": "r²SCAN", "program": "dft", "energy_above_hull_meV_per_atom": 21, "magnetic_order": "ferromagnetic"}, "notes_on_the_results": {"notes": ["The gradients are for atoms at rest. Vzz is the tensor's principal value of largest size, in 10²¹ V/m², and η its asymmetry. C_Q is the size of eQVzz/h, for ⁵³Cr, which has spin 3/2 and Q = −150 mb (Stone, IAEA, INDC(NDS)-0833, 2021). A site's number counts its element's sites in the structure's order. None is given as a value, since a gradient at Cr didn't settle.", "The gradient at Cr didn't settle, since its Vzz of about +0.12 changes by 0.05 on a coarser mesh of k-points.", "Vzz at other sites: Fe −0.19, Ni1 +0.81, Ni2 −1.12, Ni3 −0.41, Ni4 +0.86.", "At another element's site that isn't called unsure, a coarser mesh of k-points may change the gradient by up to a quarter, or by 0.04 × 10²¹ V/m² where it is small."]}, "run_times": {"this_property": ["r²SCAN single point with electric field gradients, 2 runs (12 atoms, spin-polarised): 55 s (726 k-points) and 79 s (1,352 k-points) on 16 vCPUs (AMD EPYC)."]}}